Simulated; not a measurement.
{"formula": "GdRhIn", "space_group": "P-62m", "property": "plasma frequency and Fermi velocity", "method": {"name": "r²SCAN", "program": "The DFT code and BoltzTraP2 26.3.1", "known_error": "In our tests on 28 metals, its plasma frequencies missed the measured ones by 13% in the median and were mostly too high, most of all in the magnets Fe and FeSn, at 1.7 and 2.6 times the measured."}, "notes": ["BoltzTraP2 interpolated the bands from 4554 irreducible k-points. The sums over the Fermi surface are at 300 K, without spin–orbit coupling, averaged over magnetic domains. The plasma frequency is Drude's, unscreened. All electrons are taken to have one mean free path λ, which isn't calculated. Correlations that make electrons heavier are left out.", "These are the figures of the magnetic order that is given, and can change much with that order.", "The remaining notes are on the crystal's structure and ground state.", "A real form can lie above another if it is made at high pressure or temperature. DFT can also misrank two forms, as r²SCAN puts rutile above anatase, and hcp Co above bcc.", "r²SCAN can choose the wrong magnetic order in a metal."], "caution": "The crystal's structure or ground state is in some doubt; see the notes after the results.", "structure": {"cell": {"a": 7.501, "c": 3.964}, "sites": [["Gd", "3f", 0.4086, 0, 0], ["Rh", "1a", 0, 0, 0], ["Rh", "2d", "1/3", "2/3", 0.5], ["In", "3g", 0.7463, 0, 0.5]], "relaxed_in": "r²SCAN", "starting_structure": "a measured one from the Crystallography Open Database"}, "values": {"plasma_frequency_eV": 2.57, "rms_fermi_velocity_1e5_m_per_s": 3.03, "resistivity_times_mean_free_path_1e-16_ohm_m2": 25.3, "lowest_plasma_frequency_eV": 2.06, "highest_plasma_frequency_eV": 3.37, "resistivity_times_mean_free_path_along_best_axis_1e-16_ohm_m2": 16.4, "resistivity_times_mean_free_path_along_worst_axis_1e-16_ohm_m2": 34.6}, "ground_state": {"method": "r²SCAN", "program": "dft", "energy_above_hull_meV_per_atom": 9, "magnetic_order": "antiferromagnetic", "kind_of_order_is_decided_in_this_method": false}, "notes_on_the_results": {"notes": ["The plasma frequency is 2.06 eV in the ab plane and 3.37 along c, with a root mean square of 2.57. On their own k-mesh, these sums have 0.59 states per eV and atom at the Fermi level.", "The resistivity times λ is 34.6 × 10⁻¹⁶ Ω m² in the ab plane and 16.4 along c, with a harmonic mean of 25.3.", "The remaining notes are on the crystal's structure and ground state.", "The crystal lies 9 meV per atom above another structure of this formula, one built by analogy with a form of LuRhIn, in space group Pnma.", "The magnetic order is undecided, since the lowest states are too close to rank with confidence."]}, "run_times": {"this_property": ["r²SCAN single point with band energies, 30 runs (18 atoms, 7×7×7 k-mesh, spin-polarised): from 1.8 min (bands at 42 k-points) to 6.0 min (bands at 277 k-points) on 16 vCPUs (AMD EPYC), summing to 2.1 h.", "BoltzTraP2, band interpolation and Boltzmann transport, 5 runs (18 atoms, 20 bands): from 6 s (268 irreducible k-points) to 19 s (1,664 irreducible k-points) on 4 vCPUs, summing to 48 s.", "BoltzTraP2, band interpolation and Boltzmann transport (18 atoms, 20 bands, 4,554 irreducible k-points): 2.2 min on 32 vCPUs (Intel Xeon).", "Together these used 36 vCPU-hours."]}}